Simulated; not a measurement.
{"series": "Planar faults in Al3Lu (L12)", "what_changes": "the fault", "about": "These values are gathered from the members' own records, and the series may have further members that aren't given here. A pair of members is compared in the methods that have both. The methods disagree on it if two put it in opposite orders, each by more than any stated margin, and it's otherwise too close to tell if one is within that margin. Signs are counted likewise. A percentage is null where the mean size is within the margin. Agreement between methods doesn't show that they're right.", "quantities": [{"quantity": "the specific resistance at 300 K, in fΩ m²", "methods_and_checks": ["Plane-wave DFT, of a sharp fault that r²SCAN relaxed. A resistance is from the Landauer transmission, and leaves out the perfect crystals' ballistic one. We found no usable measurement of the resistance of a boundary or fault in such a compound. On elemental metals' clean boundaries this method missed its lab check, as in earlier studies, since real polycrystals resisted up to several times as much. These energies haven't been compared with measurements."], "members": [{"member": "Al-rich antiphase boundary on (1 0 0), with the vector 1/2[1 -1 0]", "r²SCAN": 1.54, "PBEsol": 1.52, "LAK": 1.51}, {"member": "Lu-rich antiphase boundary on (1 0 0), with the vector 1/2[1 -1 0]", "r²SCAN": 2.62, "PBEsol": 2.5, "LAK": 2.61}, {"member": "Lu-rich antiphase boundary on (1 0 1), with the vector 1/2[1 -1 0]", "r²SCAN": 1.39, "PBEsol": 1.44, "LAK": 1.35}, {"member": "a fault with a vector of about [0.25 -0.5 0.25], which began as the Al-rich antiphase boundary on (1 0 1), with the vector 1/2[1 -1 0]", "note": "Its two sides slid by a further 1.5 Å, so its vector is now about [0.25 -0.5 0.25] in the conventional cell's three vectors, and its values aren't those of the ideal antiphase boundary.", "r²SCAN": 0.778, "PBEsol": 0.805, "LAK": 0.76}, {"member": "antiphase boundary on (0 0 1), with the vector 1/2[1 -1 0]", "r²SCAN": 1.88, "PBEsol": 1.95, "LAK": 1.83}, {"member": "antiphase boundary on (1 1 0), with the vector 1/2[1 -1 0]", "r²SCAN": 1.47, "PBEsol": 1.4, "LAK": 1.43}, {"member": "antiphase boundary on (1 1 1), with the vector 1/2[1 -1 0]", "r²SCAN": 1.26, "PBEsol": 1.27, "LAK": 1.21}, {"member": "complex stacking fault on (1 1 1), with the vector 1/6[1 1 -2]", "r²SCAN": 1.06, "PBEsol": 1.08, "LAK": 1.03}, {"member": "superlattice extrinsic stacking fault on (1 1 1), with the vector 1/3[-1 -1 2] on each of two planes", "r²SCAN": 0.831, "PBEsol": 0.924, "LAK": 0.811}, {"member": "superlattice intrinsic stacking fault on (1 1 1), with the vector 1/3[-1 -1 2]", "r²SCAN": 0.583, "PBEsol": 0.632, "LAK": 0.574}], "agreement": {"margin": 0.08, "all methods": {"on_each_member's_sign": {"agree": 10, "disagree": 0}, "on_each_pair's_order": {"agree": 41, "disagree": 0, "too_close_to_tell": 4}}, "PBEsol against r²SCAN": {"on_each_member's_sign": {"agree": 10, "disagree": 0}, "on_each_pair's_order": {"agree": 41, "disagree": 0, "too_close_to_tell": 4}, "mean_difference": 0.0109, "mean_absolute_difference_as_percent_of_the_mean_size": 3.9, "mean_absolute_difference_in_changes_between_members_as_percent_of_their_mean_size": 10.9}, "LAK against r²SCAN": {"on_each_member's_sign": {"agree": 10, "disagree": 0}, "on_each_pair's_order": {"agree": 42, "disagree": 0, "too_close_to_tell": 3}, "mean_difference": -0.0297, "mean_absolute_difference_as_percent_of_the_mean_size": 2.2, "mean_absolute_difference_in_changes_between_members_as_percent_of_their_mean_size": 2.6}}}, {"quantity": "the energy, in J/m²", "methods_and_checks": ["Plane-wave DFT, of a sharp fault that r²SCAN relaxed. A resistance is from the Landauer transmission, and leaves out the perfect crystals' ballistic one. We found no usable measurement of the resistance of a boundary or fault in such a compound. On elemental metals' clean boundaries this method missed its lab check, as in earlier studies, since real polycrystals resisted up to several times as much. These energies haven't been compared with measurements."], "members": [{"member": "antiphase boundary on (0 0 1), with the vector 1/2[1 -1 0]", "r²SCAN": 0.432, "PBEsol": 0.397, "RPBE": 0.319}, {"member": "antiphase boundary on (1 1 0), with the vector 1/2[1 -1 0]", "r²SCAN": 0.688, "PBEsol": 0.633, "RPBE": 0.546}, {"member": "antiphase boundary on (1 1 1), with the vector 1/2[1 -1 0]", "r²SCAN": 0.671, "PBEsol": 0.616, "RPBE": 0.519}, {"member": "complex stacking fault on (1 1 1), with the vector 1/6[1 1 -2]", "r²SCAN": 0.622, "PBEsol": 0.56, "RPBE": 0.463}, {"member": "superlattice extrinsic stacking fault on (1 1 1), with the vector 1/3[-1 -1 2] on each of two planes", "r²SCAN": 0.073, "PBEsol": 0.098, "RPBE": 0.045}, {"member": "superlattice intrinsic stacking fault on (1 1 1), with the vector 1/3[-1 -1 2]", "r²SCAN": 0.146, "PBEsol": 0.171, "RPBE": 0.103}], "agreement": {"margin": 0.02, "all methods": {"on_each_member's_sign": {"agree": 6, "disagree": 0}, "on_each_pair's_order": {"agree": 14, "disagree": 0, "too_close_to_tell": 1}}, "PBEsol against r²SCAN": {"on_each_member's_sign": {"agree": 6, "disagree": 0}, "on_each_pair's_order": {"agree": 14, "disagree": 0, "too_close_to_tell": 1}, "mean_difference": -0.0262, "mean_absolute_difference_as_percent_of_the_mean_size": 9.8, "mean_absolute_difference_in_changes_between_members_as_percent_of_their_mean_size": 14.4}, "RPBE against r²SCAN": {"on_each_member's_sign": {"agree": 6, "disagree": 0}, "on_each_pair's_order": {"agree": 14, "disagree": 0, "too_close_to_tell": 1}, "mean_difference": -0.106, "mean_absolute_difference_as_percent_of_the_mean_size": 24.2, "mean_absolute_difference_in_changes_between_members_as_percent_of_their_mean_size": 20.9}}}]}